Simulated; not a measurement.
{"formula": "Li4ScUO6", "space_group": "C2", "property": "orbital make-up of the electronic states", "method": {"name": "r²SCAN+U (U = 1 eV on uranium), with Löwdin's projections of the states", "program": "dft", "known_error": "We haven't tested it with a U on an f shell, and without a U another choice of orbitals often changes a share by 10 to 60% of itself, and typically moves a centre by 0.1 eV, or by 0.3 for an early metal's d and 0.7 for a metal's p."}, "notes": ["The DFT code projects the states on free atoms' orbitals, made orthogonal by Löwdin's method, and our own script averages over energy, so counts and shares are approximate.", "A shell's centre is the mean energy of the middle 80% of its filled states, over all its element's atoms, and its marks are the means around their 10% and 90% points. Its count includes its share of the bonds, so a formally empty shell has one too.", "What a shell has below the lowest energy that is counted, as in the 2s bands of N, O and F, is left out, so its count can be short.", "Energies are from the valence-band top, and states are counted down to −12 eV. A shell may have gaps between its marks, so its centre is a mean and needn't be a level. Weight in a distant band can pull a mark far out, and the centre too.", "The U lowers the filled states of the shell that it acts on and raises the empty ones, so these figures depend on its size.", "In reality the 5f states of U are much changed by spin–orbit coupling and by correlation, which are left out, so their figures are only a rough guide.", "The shares of the highest filled and the lowest empty state are means over any states that are degenerate with them. Those within 0.3 eV can differ, since a flatter band nearby can outweigh that state.", "The rest of the states lies in shells that aren't named, such as most elements' outer s, or in no orbital, as between the atoms. Most metals' empty p shells aren't projected on, so their neighbours' counts and shares take in part of that weight.", "The d shells of Sc and U are wide enough to take in part of the neighbours' states, so their weight in the filled states can be too high.", "The remaining notes are on the crystal's structure and ground state.", "The ground state's moments on uranium are the spins alone, without the orbital moments that spin–orbit coupling brings. The real moments on uranium, and their order, may be quite different, or they may vanish.", "In our tests on UO₂, CeO₂ and CeF₃, the gap in r²SCAN+U was about 1 to 3 eV too narrow (against the measured gaps in Chen and Kaltsoyannis, J. Phys. Chem. C 126, 11426, 2022; Lukens et al., Chemical Science, 2023; and Itoh et al., Journal of Luminescence, 2009).", "With spin–orbit coupling a gap in r²SCAN+U is usually too narrow, so it needn't be nearer the real one than the gap without.", "r²SCAN+U can choose the wrong magnetic order, or give one to a crystal that really has none."], "caution": "The crystal's structure or ground state is in some doubt; see the notes after the results.", "structure": {"cell": {"a": 5.436, "b": 9.568, "c": 5.194, "beta": 108.74}, "sites": [["Li", "2a", 0, 0, 0], ["Li", "2a", 0, 0.2987, 0], ["Li", "2a", 0, 0.6887, 0], ["Li", "2b", 0, 0.1589, 0.5], ["Sc", "2b", 0, 0.8272, 0.5], ["U", "2b", 0, 0.4944, 0.5], ["O", "4c", 0.2274, 0.6642, 0.7406], ["O", "4c", 0.2475, 0.8339, 0.2617], ["O", "4c", 0.2408, 0.9856, 0.7281]], "relaxed_in": "r²SCAN+U (U = 1 eV on uranium)", "starting_structure": "a calculated one from the Open Quantum Materials Database"}, "values": {"filled_shells": {"Sc 3d": {"electrons_per_atom": 1.2, "centre_eV": -3.63, "lower_mark_eV": -4.8, "upper_mark_eV": -2.3}, "U 6d": {"electrons_per_atom": 1.7, "centre_eV": -4.36, "lower_mark_eV": -5.0, "upper_mark_eV": -3.2}, "U 5f": {"electrons_per_atom": 2.6, "centre_eV": -1.73, "lower_mark_eV": -3.8, "upper_mark_eV": 0.0}, "O 2p": {"electrons_per_atom": 4.9, "centre_eV": -3.18, "lower_mark_eV": -4.6, "upper_mark_eV": -1.9}}, "shares_within_0.3_eV_of_the_valence_band_top_percent": {"U 5f": 97, "O 2p": 2}, "shares_within_0.3_eV_of_the_conduction_band_bottom_percent": {"U 5f": 80, "Sc 3d": 10, "O 2p": 8, "U 6d": 1, "the rest": 2}, "shares_of_the_highest_filled_state_percent": {"U 5f": 96, "O 2p": 4}, "shares_of_the_lowest_empty_state_percent": {"U 5f": 77, "Sc 3d": 12, "O 2p": 7, "U 6d": 1, "the rest": 4}, "other_spins_edge_below_the_valence_band_top_eV": 1.38, "other_spins_edge_above_the_conduction_band_bottom_eV": 0.1, "top_and_bottom_have_opposite_spins": false}, "ground_state": {"method": "r²SCAN+U", "program": "dft", "energy_above_hull_meV_per_atom": 48, "magnetic_order": "ferromagnetic", "kind_of_order_is_decided_in_this_method": false}, "notes_on_the_results": {"notes": ["The remaining notes are on the crystal's structure and ground state.", "The magnetic order is undecided, since the lowest states are too close to rank with confidence.", "The electrons with a U may settle in several states, and this is the lowest that a search found in this cell."]}, "run_times": {"this_property": ["r²SCAN+U single point with density of states (12 atoms, 180 k-points, 1,584-point k-mesh for the density of states, spin-polarised): 94 s on 16 vCPUs (Intel Xeon)."]}}